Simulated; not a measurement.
{"formula": "TaFeRuAl", "space_group": "F-43m", "property": "piezoelectric response", "method": {"name": "r²SCAN, from the Berry phases and stresses of strained cells, the Born charges and the vibrations at Γ, at 0 K", "program": "dft", "known_error": "In our tests of r²SCAN on three crystals like wurtzite, d₃₃ was 2 to 20% from the measured one, and a soft crystal's coefficients, or those whose electrons' and atoms' parts largely cancel, can be much further off."}, "notes": ["The coefficients are the independent ones of one domain, in Voigt's notation, with x along a and y in the plane of a and b. e is for a held strain, and d for a free crystal. Both change sign in the inverted crystal.", "The values leave out spin–orbit coupling.", "The remaining notes are on the crystal's structure and ground state.", "r²SCAN puts the magnetic metals Cr, Fe and Co too low in energy beside many of their compounds, so one that has been made can seem unstable, most of all where that element is among its competing phases.", "In an intermetallic compound, boride, carbide or silicide of a transition metal, the gap in r²SCAN can be too wide as well as too narrow."], "values": {"largest_longitudinal_e_C_per_m2": 0.56, "largest_longitudinal_d_pC_per_N": 1.9, "largest_shear_d_pC_per_N": 3.3, "size_of_hydrostatic_d_pC_per_N": 0.0, "largest_longitudinal_g_mV_m_per_N": 4.2, "largest_thickness_coupling_k2_percent": 0.2, "largest_shear_thickness_coupling_k2_percent": 0.4, "largest_clamped_film_e31f_C_per_m2": 0.53, "largest_harvesting_figure_GPa": 0.62, "e_C_per_m2": {"e14": -0.49}, "d_pC_per_N": {"d14": -3.3}, "elastic_constants_GPa": {"C11": 445, "C12": 148, "C44": 148}}, "structure": {"cell": {"a": 6.023}, "sites": [["Ta", "4a", 0, 0, 0], ["Fe", "4c", 0.25, 0.25, 0.25], ["Ru", "4d", 0.75, 0.75, 0.75], ["Al", "4b", 0.5, 0.5, 0.5]], "relaxed_in": "r²SCAN", "starting_structure": "a calculated one from the Open Quantum Materials Database"}, "ground_state": {"method": "r²SCAN", "program": "dft", "energy_above_hull_meV_per_atom": 31, "magnetic_order": "none"}, "notes_on_the_results": {"notes": ["The longitudinal e is largest in size along [111], at −0.56 C/m². Of that, −0.03 comes from the electrons with the atoms held, and −0.53 from the atoms' shifts, to which the vibration at 197 cm⁻¹ (49% Ta, 29% Ru and 20% Fe, by kinetic energy) gives −0.97.", "A plate's most nearly longitudinal thickness vibration has a coupling k² of up to 0.2%, with the plate's normal along [111]. Along it, the static permittivity with the cell held is 50.5, and the stiffness against stretching is 445 GPa. A shear thickness vibration's k² is up to 0.4%, with the normal along [110]. Its motion is along (x, y, z) = (0.00, 0.00, 1.00), with an e of 0.49 C/m² in size and a stiffness at zero field of 148 GPa. The static permittivity along that normal is 50.5.", "In a film that its substrate holds in the plane, the transverse coefficient e₃₁,f, which is the charge on its faces for a stretch in the plane, is up to 0.53 C/m² in size, with the film's normal along (x, y, z) = (0.41, 0.41, 0.82). With that normal, e₃₁,f is +0.53 C/m² for a stretch along (x, y, z) = (0.71, −0.71, 0.00), against +0.13 for one across that. Of the +0.53, +0.02 comes from the electrons with the atoms held, and +0.51 from the atoms' shifts, to which the vibration at 197 cm⁻¹ (49% Ta, 29% Ru and 20% Fe, by kinetic energy) gives +0.91. The harvesting figure e₃₁,f²/ε is up to 0.62 GPa, with the normal along (x, y, z) = (0.41, 0.41, 0.82), where the film's relative permittivity is 50.6.", "In size, the largest longitudinal d is 1.9 pC/N, along [111]. The largest voltage coefficient g of a plate with electrodes on its faces, which is d over the free crystal's permittivity, both along its normal, is 4.2 mV m/N, along [111]. The largest shear coefficient of any cut is 3.3 pC/N in size, with the field along [001], and the shear in the plane normal to the field. The crystal isn't polar, so an equal pressure on all sides gives no polarisation."]}, "run_times": {"this_property": ["r²SCAN DFPT Γ-point phonons, permittivity and Born charges with their ground state (4 atoms, 9×9×9 k-mesh, further k-points of its own for the field's response): 39 s on 4 vCPUs (Intel Xeon).", "r²SCAN single point with Berry-phase polarisation, 3 runs (4 atoms, 11×11×11 k-mesh): 8 to 19 s each on 4 vCPUs (Intel Xeon), summing to 45 s.", "Together these used 5.6 vCPU-minutes."]}}